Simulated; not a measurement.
{"formula": "Hg5SeS4", "space_group": "P3m1", "property": "point defect", "of": {"defect": "Se vacancy", "site": ["Se", "1a", 0, 0, 0.7257]}, "method": {"name": "HSE06 supercell at one k-point, with the atoms held where r²SCAN+rVV10 left them after a search in PBEsol, and corrected for its size", "program": "VASP 6.6.1, with our DFT code for the band gap and the permittivities, and pydefect 0.10.1 for the correction", "known_error": "Seven anion vacancies' levels were 0.5 eV from measured ones on average; those tests had no host whose gap r²SCAN closes."}, "caution": "Some of these results are doubtful; see the notes after them.", "values": {"host_band_gap_eV": 0.08, "stable_charges": null, "transition_levels": [{"charges": "+2/+1", "above_valence_band_eV": null, "below_conduction_band_eV": null}, {"charges": "+1/0", "above_valence_band_eV": null, "below_conduction_band_eV": null}]}, "structure": {"cell": {"a": 4.202, "c": 34.362}, "sites": [["Hg", "1a", 0, 0, 0], ["Hg", "1a", 0, 0, 0.1965], ["Hg", "1a", 0, 0, 0.3931], ["Hg", "1a", 0, 0, 0.5981], ["Hg", "1a", 0, 0, 0.8033], ["Hg", "1b", "1/3", "2/3", 0.0983], ["Hg", "1b", "1/3", "2/3", 0.2948], ["Hg", "1b", "1/3", "2/3", 0.491], ["Hg", "1b", "1/3", "2/3", 0.696], ["Hg", "1b", "1/3", "2/3", 0.9017], ["Se", "1a", 0, 0, 0.5206], ["Se", "1a", 0, 0, 0.7257], ["S", "1a", 0, 0, 0.1219], ["S", "1a", 0, 0, 0.3185], ["S", "1a", 0, 0, 0.9253], ["S", "1b", "1/3", "2/3", 0.0236], ["S", "1b", "1/3", "2/3", 0.2202], ["S", "1b", "1/3", "2/3", 0.4169], ["S", "1b", "1/3", "2/3", 0.622], ["S", "1b", "1/3", "2/3", 0.827]], "relaxed_in": "r²SCAN+rVV10", "starting_structure": "a calculated one from the Alexandria database"}, "ground_state": {"method": "r²SCAN+rVV10", "program": "our DFT code", "energy_above_hull_meV_per_atom": 45, "magnetic_order": "none"}, "notes_on_the_results": {"notes": ["Charges from +2 to 0 were calculated, in a supercell of 80 atoms whose images lie 8.4 Å apart. There, at one mean-value k-point, away from Γ, VASP relaxed eight defect structures with PBEsol, and then, with r²SCAN+rVV10, the best at each charge that the defect held. A relaxation stops, often at its first step in the second functional, once it is predicted to gain under 4 meV more in the first or 8 meV in the second, and that gain is counted. One that runs out of steps may have up to 50 meV left. The size correction (after Kumagai and Oba) uses a static permittivity taken as 17.0 to 18.8 by axis. In our DFT code's perturbation theory with r²SCAN a polar vibration is too near zero in frequency to fix the permittivity, and that vibration is taken as real and very soft. That functional gives this crystal next to no gap, so the permittivity is a rough one, from a coarse k-mesh that avoids the points of high symmetry, and with the response to a field in HSE06. Of two sites it is on the one that is lowest at a charge of +2, by 0.14 eV in PBEsol. Its other charges were started only there, and on another site its levels may differ.", "VASP then ran HSE06 on two of the defect's structures and on the perfect cell, with the atoms held. Those are the states that were stable in r²SCAN or might become so, and the hybrid hasn't tested any other charge. The valence-band top is the perfect cell's highest level, moved by r²SCAN's step from its k-point to the true top, and the gap of 0.1 eV is HSE06's by our DFT code. Spin–orbit coupling is left out, and may narrow that gap by up to a few tenths of an eV.", "As the Fermi level rises through the gap, the defect's charge seems to go from +2 to +1, then 0. (+2/+1) isn't settled: at a charge of +1, not every starting structure settled in the search for a distortion that traps its electron. (+1/0) isn't settled: at a charge of +1, not every starting structure settled in the search for a distortion that traps its electron. It isn't known whether the defect can turn negative.", "Counting from the valence-band top, the study from r²SCAN+rVV10's energies, in the same gap, has (+2/+1) not settled; (+1/0) not settled. Not all of that study's levels are settled.", "At a charge of +2, its 4 nearest Hg (at first 2.63 to 2.67 Å away) move by 0.2 to 0.8 Å outwards.", "In HSE06 some of the charge is in a band at a charge of +1, so that state is left out.", "These further numbers aren't settled. A state at a charge of +1 isn't counted, since some of the charge is in a band. If it is counted, then by HSE06's own states, at +2 and +1, (+2/+1) lies 1.64 eV inside the conduction band. The energy of so spread a hole depends on the cell. At its one k-point, the perfect crystal's highest filled level lies 0.45 eV below the valence-band top, and the hole gains up to 0.06 eV by exchange with itself.", "In r²SCAN+rVV10 the crystal's bands meet or nearly do, so its step to the valence-band top is rough.", "The remaining notes are on the crystal's structure and ground state.", "The ground state's bands, in r²SCAN+rVV10, touch or overlap only slightly, and that functional can close a real gap."]}, "run_times": {"this_property": ["Our DFT code, r²SCAN single point, 2 runs (20 atoms): 18 s (36 k-points) and 2.7 min (225 k-points) on 4 vCPUs (Intel Xeon).", "Our DFT code, r²SCAN single point with band energies, 2 runs (20 atoms, 144 k-points): 29 s (bands at 64 k-points) and 62 s (bands at 170 k-points) on 16 vCPUs (AMD EPYC).", "Our DFT code, r²SCAN single point with band energies, 2 runs (20 atoms): 19 s (49 k-points, bands at 4 k-points) and 35 s (144 k-points, bands at 7 k-points) on 4 vCPUs.", "Our DFT code, HSE06 single point (20 atoms, 49 k-points): 3.8 min on 16 vCPUs (AMD EPYC).", "Our DFT code, HSE06 single point with band energies, 2 runs (20 atoms, 49 k-points, bands at 4 k-points): 2.8 min each on 32 vCPUs (AMD EPYC).", "Our DFT code, r²SCAN DFPT permittivity and Born charges with their ground state (20 atoms, 25 k-points): 6.6 min on 16 vCPUs (AMD EPYC).", "Our DFT code, HSE06 DFPT permittivity and Born charges with their ground state (20 atoms, 25 k-points): 4.2 h on 32 vCPUs (AMD EPYC).", "Our DFT code, r²SCAN DFPT Γ-point phonons with their ground state (20 atoms, 25 k-points): 5.9 min on one H100 GPU.", "pydefect, finite-size charge corrections, 17 runs: 2 to 8 s each on 4 vCPUs, summing to 65 s.", "Its runs, timed or not, include those on the perfect crystal, and the semilocal search for the defect's structures."]}}